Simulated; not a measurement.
{"formula": "OsOF3", "space_group": "P2_12_12_1", "property": "band gap and magnetic moments under pressure", "method": {"name": "r²SCAN, from cells of slightly less and more volume with the shape and atoms relaxed, at 0 K", "program": "dft", "known_error": "In our tests of r²SCAN on nine mostly stiff crystals without moments, the gap's dE/d ln V was on average 1.0 eV from the measured one and its dE/dP 7 meV per GPa, though a soft crystal's error per GPa can be many times that, and those tests say nothing of a magnet's slopes."}, "notes": ["The slopes leave out spin–orbit coupling, which can change them.", "The remaining notes are on the crystal's structure and ground state.", "With spin–orbit coupling a gap in r²SCAN is usually too narrow, so it needn't be nearer the real one than the gap without.", "The magnetic orders were compared without spin–orbit coupling, which is strong on Os, and can change which is lowest.", "r²SCAN can choose the wrong magnetic order, or give one to a crystal that really has none."], "caution": "Some of these results are doubtful; see the notes after them.", "values": {"gap_slope_with_pressure_meV_per_GPa": -17.1, "gap_slope_with_log_volume_eV": 0.75, "least_direct_gap_slope_with_log_volume_eV": 1.23, "log_moment_slope_with_log_volume": 0.78, "hydrostatic_bulk_modulus_GPa": 44.0}, "structure": {"cell": {"a": 4.956, "b": 5.427, "c": 9.034}, "sites": [["Os", "4a", 0.1443, 0.1285, 0.1412], ["O", "4a", 0.0104, 0.3903, 0.2477], ["F", "4a", 0.0297, 0.8735, 0.7423], ["F", "4a", 0.1792, 0.631, 0.4984], ["F", "4a", 0.2124, 0.1064, 0.5116]], "relaxed_in": "r²SCAN", "starting_structure": "a guess, made by putting other elements into another crystal's structure, and relaxing or resizing it with learned potentials"}, "ground_state": {"method": "r²SCAN", "program": "dft", "energy_above_hull_meV_per_atom": 0, "band_gap_eV": 0.79, "band_gap_with_spin_orbit_eV": 0.68, "magnetic_order": "antiferromagnetic"}, "notes_on_the_results": {"notes": ["With 2% less and more volume (steps of 0.02 in ln V), and the shape and atoms relaxed, in the same magnetic order, the pressure changes by +0.96 and −0.80 GPa, which is a bulk modulus of 44.0 GPa. Each 1% of volume changes a by 0.58%, b by 0.16% and c by 0.27%.", "The r²SCAN gap changes by −13 meV when squeezed and by +17 meV when stretched, so dE/d ln V is 0.75 eV and dE/dP is −17.1 meV per GPa.", "The least direct gap changes by −23 meV when squeezed and by +26 meV when stretched, so its dE/d ln V is 1.23 eV and its dE/dP is −27.9 meV per GPa.", "The integral of the spin density's size, which is 0.34 μB per atom, changes by −1.55% when squeezed and by +1.57% when stretched, so d ln m/d ln V is 0.78.", "A slope of under 1 eV in the volume is within the method's error, so even its sign is unsure.", "The remaining notes are on the crystal's structure and ground state.", "An estimate puts this formula's other structure higher. It rests on a stored DFT result in the DFT code's r²SCAN+rVV10, shifted by a fit to the scale of the DFT code's r²SCAN. Only the shift depends on a structure that a learned potential relaxed.", "Without a U, the gap in r²SCAN of a compound with moments on an open d shell can be several times too narrow."]}, "run_times": {"this_property": ["r²SCAN relaxation in a fixed cell, 8 runs (20 atoms, 150 k-points, spin-polarised): from 49 s (3 steps) to 3.0 min (6 steps) on 16 vCPUs (Intel Xeon), summing to 14 min.", "r²SCAN single point with band energies, 3 runs (20 atoms, 150 k-points, bands at 49 k-points, spin-polarised): 35 to 68 s each on 16 vCPUs (Intel Xeon), summing to 2.5 min.", "Together these used 4.3 vCPU-hours."]}}